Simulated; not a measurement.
{"formula": "GaAs", "space_group": "F-43m", "property": "the elastic constants, and the bulk, shear and Young's moduli", "method": {"name": "small strains, starting from the crystal as relaxed in r²SCAN", "program": "VASP 6.6.1", "run_in": "r²SCAN", "as_run": ["VASP strained the relaxed crystal, in r²SCAN."], "in_general": "The cell is strained slightly along each independent direction, its atoms are relaxed, and the elastic constants are read from the stresses, in the ground state's own method and magnetic order. The moduli are Hill's means for a dense polycrystal at 0 K. They say how a perfect crystal gives at first, and nothing of when it yields or breaks. Our DFT code, VASP or ABINIT gives the forces and stresses, and our own scripts fit the constants to them. Outside our DFT code they also relax the atoms, and they correct VASP's stress for its cutoff."}, "notes": ["VASP strained the relaxed crystal, in r²SCAN."], "structure": {"cell": {"a": 5.67}, "sites": [["Ga", "4a", 0, 0, 0], ["As", "4c", 0.25, 0.25, 0.25]], "relaxed_in": "r²SCAN", "starting_structure": "a measured one from the Crystallography Open Database"}, "values": {"bulk_modulus_in_GPa": 72, "shear_modulus_in_GPa": 48, "Young's_modulus_in_GPa": 117}, "notes_on_the_results": {"notes": ["Elastic constants in GPa (atoms relaxed under strains of about 1%): C₁₁ = 117, C₁₂ = 49.4, C₄₄ = 60.5.", "A polycrystal, by Hill's mean: bulk modulus 71.8 GPa, shear modulus 47.8 GPa, Young's modulus 117 GPa, Poisson's ratio 0.23."]}, "run_times": {"this_calculation": ["The learned potential PET-OMat, finite-difference Hessian to precondition DFT's relaxation, 2 runs (2 atoms): 10 to 12 s each on 4 vCPUs (AMD EPYC).", "VASP, r²SCAN relaxation in a fixed cell for the elastic constants, 2 runs (2 atoms, 10×10×10 k-mesh, 2 steps): 48 to 69 s each on 16 vCPUs (AMD EPYC).", "Together these used 33 vCPU-minutes."]}}